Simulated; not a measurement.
{"step": "SiN(CH3)2* + H* → HN(CH3)2* + Si*", "face": "CoSi₂(110)", "about": "Part of a network of reactions for the thermal atomic layer deposition of CoSi2 on itself. The slab was cut from the crystal at rev-vdW-DF2's lattice (a = 5.349 Å), and is 7.6 Å thick, with its lowest 60% of atoms held and Co and Si outermost. In rev-vdW-DF2 its surface energy is 16% above that of the lowest face that was tried, (111), at chemical potentials midway between those of the film's equilibria with its two neighbouring solids. In rev-vdW-DF2's tests of this slab with Cl, CO and an adatom, a finer k-mesh than the energies' moved an energy of adsorption by up to 0.03 eV (1.8%), a wider cell (where the site was the same) by 0.02 eV (1.3%), and more held layers by 0.03 eV (1.8%), where the percentages are of those energies' mean size.", "method": "Plane-wave PAW DFT in our DFT code. rev-vdW-DF2 made the structures and vibrations, from starts that learned potentials proposed, and r²SCAN+rVV10, optB88-vdW and RPBE are single points on those structures. optB88-vdW is close kin to rev-vdW-DF2, so their agreement shows little, and RPBE has no dispersion, so it binds large fragments too weakly. A star marks what is adsorbed. Each fragment is alone in its cell on a clean face, where a film that grows is crowded and rough. Energies are electronic, with no zero-point energy unless they say so. The slab is Co30Si60, with its lowest 54 atoms held, in a cell of 1.21 nm² by 25 Å, with a dipole correction. Its k-mesh is 2×2 shifted for structures and 3×3 shifted for energies, which are extrapolated from a Gaussian smearing of 0.2 eV. Each energy had a search for lower electronic states. rev-vdW-DF2's also tested for a magnet, and the other methods have spin only where it found one. Wavenumbers are with the slab held still, so by the reduced mass the stretch of a bond to one of its atoms is too low, by up to about half where that atom is much the lighter. Reactants and products are each at their lowest found, and apart, from runs that aren't among those timed here. Atoms count as bonded within 1.22 times the sum of their covalent radii plus 0.1 Å, and hollows of different stacking aren't told apart.", "search": "The learned potential PET-MAD began 36 scans and 80 guesses with the bonds half made, and refined the lowest. Another learned potential climbed from 32 copies of the lowest tops. DFT tried 2 of the lowest paths, and a lower one may exist. Moves between sites and conformers are taken to be faster than the step. One calculator jumped between all these structures, which is the likely cause of any warning on its trajectory's energy.", "known_errors": ["Against 15 barriers of small molecules on Ru, Rh, Ir and NiAl, derived from measurements (three are those of functionals that match molecular beams, one of them RPBE), the mean absolute error was 0.41 eV (46% of the mean size) in rev-vdW-DF2, 0.50 (55%) in r²SCAN+rVV10, 0.35 (39%) in optB88-vdW and 0.16 (18%) in RPBE. On average rev-vdW-DF2 put the 7 from the gas 0.56 eV (77%) too low, the 5 splittings on the surface 0.29 eV (31%) too low and the 3 recombinations 0.28 eV (22%) too high. In rev-vdW-DF2, 29 differences between them of over 0.2 eV (0.87 on average) were 58% off, and 86% had the right sign. So rev-vdW-DF2 missed our pass mark (0.2 eV and 25%, with differences under 50% off and 85% right in sign). RPBE met it. Trends between faces are barely tested. No measured case had a halogen, a precursor or a large ligand, or was on Mo or a silicide.", "A random 162 steps were searched again on PET-MAD alone, about three times as hard and from another seed. In rev-vdW-DF2 its top was over 0.1 eV lower (about 14% of a typical barrier) in 24, and that much higher in 11. Only 10 of the lower ones were converged saddles that lead to the products, and those were at most 0.5 eV lower.", "As a test of the program alone, VASP made r²SCAN+rVV10 single points on the same structures for 1099 steps of smaller fragments without spin. Its barriers differed from our DFT code's by a mean 0.004 eV (0.6% of their mean size), and by at most 0.03."], "outcome": "The top is a saddle that was converged on DFT's forces, with a negative curvature along its mode. DFT relaxations from its two sides gave the structures before and after it. Those could stop at 0.05 eV/Å, so either may be a shelf and no true minimum. It's the highest point of a path of several stages, not all of which DFT followed.", "top_above_the_reactants_eV": {"rev-vdW-DF2": 1.19, "r²SCAN+rVV10": 1.54, "optB88-vdW": 1.13, "RPBE": 0.98, "range": "0.56 eV, 46% of their mean size (0.41 eV without RPBE)"}, "reaction_energy_eV": {"rev-vdW-DF2": 0.31, "r²SCAN+rVV10": 0.5, "optB88-vdW": 0.17, "RPBE": 0.38, "range": "0.33 eV, 97% of their mean size (0.33 eV without RPBE)", "signs": "agree"}, "rates": {"about": "By transition-state theory, at kT/h over the highest in free energy of the top and the two sides, with no tunnelling, diffusion or count of equivalent paths. Where two fragments meet, a constant is per site, and is to be multiplied by both coverages. The adsorbate's atoms vibrate harmonically on a rigid slab, with imaginary modes and those under 50 cm⁻¹ raised to that, which understates the entropy of what is loosely bound.", "°C": [200, 300, 400], "forward": {"rev-vdW-DF2_zero_point_change_to_the_top_eV": 0.11, "rev-vdW-DF2_prefactor_over_the_top_at_300_°C_per_s": "1.1e+13", "log10_rate_constant_per_s": {"rev-vdW-DF2": [-0.9, 1.6, 3.3], "r²SCAN+rVV10": [-4.6, -1.5, 0.7], "optB88-vdW": [-0.3, 2.1, 3.7], "RPBE": [1.4, 3.4, 4.9], "range": [6.0, 4.9, 4.2], "range_without_RPBE": [4.3, 3.6, 3.0]}}, "backward": {"rev-vdW-DF2_zero_point_change_to_the_top_eV": -0.07, "rev-vdW-DF2_prefactor_over_the_top_at_300_°C_per_s": "8.3e+13", "log10_rate_constant_per_s": {"rev-vdW-DF2": [5.2, 6.8, 7.9], "r²SCAN+rVV10": [3.5, 5.4, 6.7], "optB88-vdW": [4.3, 6.1, 7.3], "RPBE": [8.2, 9.3, 10.0], "range": [4.7, 3.9, 3.3], "range_without_RPBE": [1.7, 1.4, 1.2]}}}, "in_rev-vdW-DF2": {"apart": {"SiN(CH3)2*": "Si to 2 Co and 4 Si", "H*": "H to 1 Co and 1 Si", "HN(CH3)2*": "N to 1 Co", "Si*": "Si to 2 Co and 2 Si"}, "along_the_path": {"before": {"eV_against_the_top_on_the_structures_mesh": -1.02, "parting_N5–Si10_Å": 1.99, "forming_N5–H11_Å": 1.03, "bonded": "Si to 2 Co and 4 Si"}, "top": {"eV_against_the_top_on_the_structures_mesh": 0.0, "parting_N5–Si10_Å": 3.06, "forming_N5–H11_Å": 1.02, "bonded": "Si to 2 Co and 4 Si"}, "after": {"eV_against_the_top_on_the_structures_mesh": -0.64, "parting_N5–Si10_Å": 3.49, "forming_N5–H11_Å": 1.03, "bonded": "N to 1 Co; Si to 1 Co and 2 Si"}}, "at_the_top": {"bonds_to_the_slab_Å": {"Si10–Co(s)": [2.41, 2.43], "Si10–Si(s)": [2.56, 2.58, 2.59, 2.6]}, "own_bonds_Å": {"C1–N5": 1.46, "N5–C6": 1.46}, "bader_charge_e": 0.26, "bader_charges_e": {"C1": 0.33, "N5": -0.97, "C6": 0.33, "Si10": 0.21}, "work_function_eV": {"clean": 5.09, "with_it": 4.28}, "d_band_centre_of_the_bonded_atoms_when_clean_eV": -1.17, "largest_move_of_a_slab_atom_Å": 0.39, "wavenumbers_cm-1": "109i 28 39 71 90 125 165 172 235 238 271 382 787 914 997 1058 1127 1145 1224 1390 1411 1412 1427 1438 1456 1457 2871 2873 2965 2967 3006 3011 3377", "structure_Å": "C1 0.00 0.00 3.54; H2 0.77 0.58 3.00; H3 0.08 -1.05 3.21; H4 0.22 0.05 4.62; N5 -1.32 0.53 3.20; C6 -1.51 1.92 3.61; H7 -1.37 2.06 4.70; H8 -0.78 2.56 3.09; H9 -2.51 2.26 3.34; Si10 -3.16 -0.15 0.84; H11 -2.04 -0.05 3.62; Co(s) -1.00 0.60 0.06; Co(s) -5.32 -0.90 0.04; Si(s) -5.03 1.45 0.07; Si(s) -3.67 -2.58 0.05; Si(s) -2.67 2.26 0.04; Si(s) -1.31 -1.75 0.07"}}, "run_times": ["a search for a fragment's poses with the learned potential PET-MAD (100 atoms): 933 s on 16 vCPUs (Intel Xeon).", "a search for a step's saddles with the learned potential PET-MAD (101 atoms): 5,206 s on 16 vCPUs (AMD EPYC).", "rev-vdW-DF2 search for a saddle and its ends in our DFT code, with the learned potential PET-MAD choosing the steps (101 atoms): 1,070 s on 16 vCPUs (AMD EPYC).", "rev-vdW-DF2 relaxation of a slab in our DFT code (90 atoms): 25 s on 16 vCPUs (AMD EPYC).", "rev-vdW-DF2 single point on a slab in our DFT code, with a search for lower electronic states, 3 runs (90 to 101 atoms): 59 to 477 s each on 16 vCPUs (AMD EPYC, Intel Xeon).", "r²SCAN+rVV10 single point on a slab in our DFT code, with a search for lower electronic states, 2 runs (90 to 101 atoms): 132 to 174 s each on 16 vCPUs (AMD EPYC).", "optB88-vdW single point on a slab in our DFT code, with a search for lower electronic states, 2 runs (90 to 101 atoms): 154 to 158 s each on 16 vCPUs (Intel Xeon).", "RPBE single point on a slab in our DFT code, with a search for lower electronic states, 2 runs (90 to 101 atoms): 38 to 53 s each on 16 vCPUs (AMD EPYC).", "searches for saddles and their ends with a learned potential, and not DFT (101 atoms): 20 s on one shared H100.", "rev-vdW-DF2 force constants of an adsorbate by finite differences in our DFT code, 2 runs (101 atoms): 480 to 1,142 s each on 16 vCPUs (AMD EPYC, Intel Xeon)."]}